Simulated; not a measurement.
{"formula": "ZnScInTe3", "space_group": "Cmcm", "property": "relaxed structure and formation energy", "method": {"name": "r²SCAN+rVV10", "program": "our DFT code"}, "notes": ["A learned potential took the relaxation's first steps, and DFT finished it. No distortion of lower symmetry was looked for, except any that an order of spins or orbitals brings, so the crystal may be unstable against one.", "The values with spin–orbit coupling rest on a further run, with no atom moved. All the others leave it out. In our tests on six compounds, our DFT code and VASP differed by 0.01 eV per atom on average in the coupling's effect on the formation energy.", "The hull is built from a list of measured and predicted phases of these elements, in the same method. Most of those were relaxed by a learned potential and then loosely by DFT, which in a few left the potential's cell as it was.", "In our tests the cohesive energies of 22 transition metals missed by 0.4 eV per atom on average, and a compound carries its elements' errors in proportion.", "A label such as Te1 counts that element's sites, in the structure's order.", "The formation energy is relative to hcp Zn, hcp Sc (ferromagnetic in r²SCAN+rVV10, unlike the real metal; the moments lower that metal by about 40 meV per Sc atom), fcc In and trigonal Te.", "Our list of phases has no other structure of this formula, so none was compared.", "Without spin–orbit coupling, a narrow gap in r²SCAN+rVV10 of a compound of Sb, Te, Hg or Tl can be too wide as well as too narrow."], "values": {"formation_energy_eV_per_atom": -0.812, "energy_above_hull_meV_per_atom": 40, "cohesive_energy_eV_per_atom": 3.49, "band_gap_eV": 0.79, "gap_is_direct": false, "least_direct_gap_eV": 0.95, "density_g_per_cm3": 5.86, "volume_Å3_per_atom": 28.73, "magnetic_order": "none", "formation_energy_with_spin_orbit_eV_per_atom": -0.802, "band_gap_with_spin_orbit_eV": 0.7, "least_direct_gap_with_spin_orbit_eV": 0.86, "dimensions_of_bonding": 3, "is_polar": false, "nearest_neighbours_Å": {"Zn–Te": 2.62, "Sc–Te": 2.95, "In–Te": 3.42}, "neighbours": {"Zn": "4 Te (2 at 2.62 and 2 at 2.67 Å) [ZnTe₄ tetrahedron, angles 104 to 112°]", "Sc": "6 Te (4 at 2.95 and 2 at 2.98 Å) [ScTe₆ octahedron, angles 86 to 94°]", "In": "8 Te (4 at 3.42, 2 at 3.43 and 2 at 3.82 Å) and 2 Zn at 3.73 Å", "Te1": "2 Zn at 2.67 Å (104° apart), 2 Sc at 2.98 Å and 2 In at 3.43 Å", "Te2": "1 Zn at 2.62 Å, 2 Sc at 2.95 Å and 3 In (2 at 3.42 and 1 at 3.82 Å)"}, "shortest_distances_of_other_pairs_Å": {"Zn–Sc": 3.5}, "lowest_mixture_of_other_formulas": [{"formula": "Sc2Te3", "space_group": "Fddd", "share_of_atoms": 0.417, "formation_energy_eV_per_atom": -1.442, "structure_is_from": "the Materials Project"}, {"formula": "ZnTe", "space_group": "F-43m", "share_of_atoms": 0.333, "formation_energy_eV_per_atom": -0.534, "structure_is_from": "the Materials Project"}, {"formula": "In4Te3", "space_group": "Pnnm", "share_of_atoms": 0.194, "formation_energy_eV_per_atom": -0.377, "structure_is_from": "the Materials Project"}, {"formula": "In", "share_of_atoms": 0.056}], "energy_above_that_mixture_meV_per_atom": 40}, "structure": {"cell": {"a": 4.195, "b": 14.911, "c": 11.025}, "sites": [["Zn", "4c", 0, 0.4647, 0.25], ["Sc", "4a", 0, 0, 0], ["In", "4c", 0, 0.7577, 0.25], ["Te", "4c", 0, 0.0752, 0.25], ["Te", "8f", 0, 0.3662, 0.0532]], "relaxed_in": "r²SCAN+rVV10", "before_relaxation": {"source": "a calculated one from the Open Quantum Materials Database", "space_group": "Cmcm", "cell": {"a": 4.219, "b": 15.166, "c": 11.091}, "sites": [["Zn", "4c", 0, 0.4635, 0.25], ["Sc", "4a", 0, 0, 0], ["In", "4c", 0, 0.7585, 0.25], ["Te", "4c", 0, 0.0745, 0.25], ["Te", "8f", 0, 0.367, 0.051]]}}, "notes_on_the_results": {"notes": ["Through its 4 Te, Zn shares edges with 4 Sc and 3 In, and corners with 2 Zn (Zn–Te–Zn 104°) and 4 In. Through its 6 Te, Sc shares edges with 4 Zn, 2 Sc and 6 In, and corners with 2 Sc (Sc–Te–Sc 136°) and 4 In. Through its 8 Te, In shares faces with 2 In, edges with 3 Zn, 6 Sc and 4 In, and corners with 4 Zn and 4 Sc.", "No moments survive from a start with parallel spins.", "The band gap is indirect, from a point near k = (0, 0.56, 0) to the zone-boundary point k = (0.5, 0.5, 0). The least direct gap lies at a point near k = (0, 0.61, 0). Here k is in the reciprocal axes of the conventional cell."], "on_the_method": {"known_error": "On compounds with a large volume per atom in our tests, it missed measured formation enthalpies by 0.06 eV per atom and volumes by 1.7% on average. Its competing phases and elements may have used any of our builds. Put on one zero, their energies agreed within 0.13 meV per atom in nine of ten, but about one magnetic run in fifty ended in another state."}}, "run_times": {"relaxation_and_ground_state": ["The learned potential PET-MAD, first guess at the structure, which DFT may not use (12 atoms): 17 s on 4 vCPUs (AMD EPYC).", "Our DFT code, r²SCAN+rVV10 single point, 2 runs (12 atoms): 11 s (48 k-points) and 16 s (24 k-points, spin-polarised) on 4 vCPUs (AMD EPYC).", "Our DFT code, r²SCAN+rVV10 single point (12 atoms, 160 k-points): 14 s on 16 vCPUs (Intel Xeon).", "Our DFT code, r²SCAN+rVV10 relaxation, 2 runs (12 atoms): 9 s (120 k-points, 2 steps) and 13 s (81 k-points, 7 steps) on 16 vCPUs (AMD EPYC).", "Our DFT code, r²SCAN+rVV10 single point with band energies, 2 runs (12 atoms, 80 k-points): 7 s (bands at 23 k-points) and 13 s (bands at 101 k-points) on 16 vCPUs (AMD EPYC).", "Our DFT code, r²SCAN+rVV10+SOC single point with band energies (12 atoms, 48 k-points, bands at 12 k-points): 13 s on 16 vCPUs (AMD EPYC).", "Together these used 21 vCPU-minutes."]}}